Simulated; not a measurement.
{"formula": "AuSb", "space_group": "Fm-3m", "property": "Mössbauer parameters", "of": {"nucleus": "197Au"}, "method": {"name": "r²SCAN", "program": "dft", "known_error": "In our tests on ten salts, and no alloy, its splittings missed the measured ones by 0.4 mm/s on average, and by as much where they were small."}, "notes": ["The parameters are for atoms at rest. They are calculated with harder PAW data than usual. Velocities are for the γ ray of 77.3 keV.", "The line was fitted to shifts from −1.47 to +2.45 mm/s, so one outside that range may be further off.", "The values leave out spin–orbit coupling."], "structure": {"cell": {"a": 5.7}, "sites": [["Au", "4a", 0, 0, 0], ["Sb", "4b", 0.5, 0.5, 0.5]], "relaxed_in": "r²SCAN", "starting_structure": "a calculated one from the Alexandria database"}, "values": {"sites": {"Au": {"isomer_shift_mm_per_s": null, "quadrupole_splitting_mm_per_s": 0}}}, "ground_state": {"method": "r²SCAN", "program": "dft", "energy_above_hull_meV_per_atom": 27, "magnetic_order": "none"}, "notes_on_the_results": {"notes": ["At Au the isomer shift comes out as +3.72 mm/s.", "By Löwdin's projections, Au's d orbitals hold 9.61 electrons. These counts move charge from anions to cations, so they compare only between sites with like neighbours, and to about 0.03 electron.", "The isomer shift is against a source in Pt, from the density at the nucleus by a straight line that is fitted to the measured shifts of 12 sites. It misses those by nearly a fifth of their range, so the shift isn't given as a value.", "The remaining notes are on the crystal's structure and ground state.", "The crystal's relaxation began in space group Pnma with 8 atoms in the primitive cell, and ended within 0.03 Å of the higher symmetry of space group Fm-3m."]}, "run_times": {"this_property": ["r²SCAN single point with electric field gradients, 2 runs (2 atoms, 800 eV cutoff): 23 s (20×20×20 k-mesh) and 36 s (28×28×28 k-mesh) on 4 vCPUs (Intel Xeon).", "r²SCAN single point (2 atoms, 17×17×17 k-mesh): 9 s on 4 vCPUs (Intel Xeon).", "Together these used 4.5 vCPU-minutes."]}}